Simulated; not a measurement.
{"formula": "BaAgGaGe2", "space_group": "I-4m2", "property": "relaxed structure and formation energy", "method": {"name": "r²SCAN", "program": "dft", "known_error": "On alloys and other crystals with few anions or none in our tests, it missed measured formation enthalpies by 0.05 eV per atom and volumes by 1.5% on average. Its competing phases and elements may have used any of our builds. Put on one zero, their energies agreed within 0.13 meV per atom in nine of ten, but about one magnetic run in fifty ended in another state."}, "notes": ["A learned potential took the relaxation's first steps, and DFT finished it. No distortion of lower symmetry was looked for, except any that an order of spins or orbitals brings, so the crystal may be unstable against one.", "The hull is built from a list of measured and predicted phases of these elements, in the same method. Most of those were relaxed by a learned potential and then loosely by DFT, which in a few left the potential's cell as it was.", "In our tests the cohesive energies of 22 transition metals missed by 0.4 eV per atom on average, and a compound carries its elements' errors in proportion.", "The states at the Fermi level are averaged over about 0.1 eV.", "The formation energy is relative to bcc Ba, fcc Ag, α-Ga and diamond Ge.", "Our list of phases has no other structure of this formula, so none was compared."], "structure": {"cell": {"a": 4.643, "c": 10.618}, "sites": [["Ba", "2a", 0, 0, 0], ["Ag", "2c", 0, 0.5, 0.25], ["Ga", "2d", 0, 0.5, 0.75], ["Ge", "4e", 0, 0, 0.3802]], "relaxed_in": "r²SCAN", "before_relaxation": {"source": "a calculated one from the Alexandria database", "space_group": "I-4m2", "cell": {"a": 4.68, "c": 10.779}, "sites": [["Ba", "2a", 0, 0, 0], ["Ag", "2c", 0, 0.5, 0.25], ["Ga", "2d", 0, 0.5, 0.75], ["Ge", "4e", 0, 0, 0.3799]]}}, "values": {"formation_energy_eV_per_atom": -0.39, "energy_above_hull_meV_per_atom": 45, "cohesive_energy_eV_per_atom": 3.49, "band_gap_eV": 0.0, "states_at_fermi_level_per_eV_per_atom": 0.2, "unenhanced_sommerfeld_coefficient_mJ_per_K2_per_mol_of_atoms": 0.46, "density_g_per_cm3": 6.68, "volume_Å3_per_atom": 22.89, "magnetic_order": "none", "dimensions_of_bonding": 3, "is_polar": false, "nearest_neighbours_Å": {"Ge–Ge": 2.54, "Ag–Ge": 2.7, "Ga–Ge": 2.7, "Ba–Ge": 3.52}, "neighbours": {"Ba": "8 Ge at 3.52 Å, 4 Ag at 3.53 Å and 4 Ga at 3.53 Å [2 more Ge at 4.04 Å]", "Ag": "4 Ge at 2.70 Å, 4 Ga at 3.28 Å and 4 Ba at 3.53 Å", "Ga": "4 Ge at 2.70 Å, 4 Ag at 3.28 Å and 4 Ba at 3.53 Å", "Ge": "1 Ge at 2.54 Å, 2 Ag at 2.70 Å, 2 Ga at 2.70 Å and 4 Ba at 3.52 Å [1 more Ba at 4.04 Å]"}, "lowest_mixture_of_other_formulas": [{"formula": "BaGa2Ge2", "space_group": "Pnma", "share_of_atoms": 0.5, "formation_energy_eV_per_atom": -0.49, "structure_is_by_analogy": true}, {"formula": "BaGe2", "space_group": "Pnma", "share_of_atoms": 0.3, "formation_energy_eV_per_atom": -0.631, "structure_is_from": "the Materials Project"}, {"formula": "Ag", "share_of_atoms": 0.2}], "energy_above_that_mixture_meV_per_atom": 45}, "notes_on_the_results": {"notes": ["No moments survive from a start with parallel spins.", "Its electrons could fill whole bands, but these overlap the next by at least 1.25 eV."]}, "run_times": {"relaxation_and_ground_state": ["The learned potential PET-MAD, first guess at the structure, which DFT may not use (5 atoms): 14 s on 4 vCPUs (AMD EPYC).", "r²SCAN single point, 4 runs (5 atoms): from 8 s (288 k-points, light settings) to 17 s (864 k-points) on 4 vCPUs (AMD EPYC), summing to 48 s.", "r²SCAN relaxation (5 atoms, 400 k-points, 5 steps): 20 s on 4 vCPUs (AMD EPYC).", "r²SCAN single point with band energies (5 atoms, 400 k-points, bands at 199 k-points): 29 s on 4 vCPUs (AMD EPYC).", "Together these used 7.4 vCPU-minutes."]}}